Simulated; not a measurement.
{"formula": "K2Pu3O8(TeO3)2", "space_group": "P-1", "property": "relaxed structure and formation energy", "method": {"name": "r²SCAN+U (U = 1 eV on Pu)", "program": "dft", "known_error": "On 18 oxides and halides of Np and Pu in our tests, each left out of the fit of its elements' energies, it missed measured formation enthalpies by 0.04 eV per atom on average, but, partly against estimated enthalpies, it put some halides 0.05 to 0.27 too low."}, "notes": ["A learned potential took the relaxation's first steps, and DFT finished it. No distortion of lower symmetry was looked for, except any that an order of spins or orbitals brings, so the crystal may be unstable against one.", "The values with spin–orbit coupling rest on a further run, with no atom moved and the spins started along c. All the others leave it out.", "The hull is built from a list of measured and predicted phases of these elements, in the same method. Most of those were relaxed by a learned potential and then loosely by DFT, which in a few left the potential's cell as it was.", "The energies of the metals with a U, and of O₂, F₂ and Cl₂, each have a shift that is fitted to measured formation enthalpies.", "The density takes Pu's mass number as 244.", "A label such as Pu1 counts that element's sites, in the structure's order.", "The formation energy is relative to bcc K, Pu's fitted energy, trigonal Te and O₂'s fitted energy.", "Our list of phases has no other structure of this formula, so none was compared.", "The moments on plutonium are the spins alone, without the orbital moment, which opposes the spin and is usually as large or larger. The real moments on plutonium, and their order, may be quite different, or they may vanish.", "Plutonium has no stable isotope, so this crystal is radioactive.", "The formation energy isn't corrected for spin–orbit coupling.", "In our tests on NpO₂ and PuO₂, the gap in r²SCAN+U was 0.9 to 1.4 eV too narrow (against the measured gaps in McCleskey et al., J. Appl. Phys. 113, 013515, 2013).", "With spin–orbit coupling a gap in r²SCAN+U is usually too narrow, so it needn't be nearer the real one than the gap without.", "r²SCAN+U can choose the wrong magnetic order, or give one to a crystal that really has none."], "caution": "Some of these results are doubtful; see the notes after them.", "structure": {"cell": {"a": 6.973, "b": 6.752, "c": 8.081, "alpha": 102.43, "beta": 100.72, "gamma": 100.78}, "sites": [["K", "2i", 0.2895, 0.6041, 0.1687], ["Pu", "1a", 0, 0, 0], ["Pu", "2i", 0.3995, 0.8305, 0.771], ["Te", "2i", 0.1505, 0.3109, 0.4709], ["O", "2i", 0.038, 0.2219, 0.9123], ["O", "2i", 0.0379, 0.778, 0.7458], ["O", "2i", 0.1987, 0.5995, 0.4916], ["O", "2i", 0.3166, 0.9895, 0.0259], ["O", "2i", 0.3566, 0.2652, 0.3615], ["O", "2i", 0.3965, 0.0505, 0.6854], ["O", "2i", 0.3957, 0.6044, 0.8512]], "relaxed_in": "r²SCAN+U (U = 1 eV on Pu)", "before_relaxation": {"source": "a guess, made by putting other elements into another crystal's structure, and relaxing or resizing it with learned potentials", "space_group": "P-1", "cell": {"a": 6.935, "b": 7.071, "c": 8.099, "alpha": 106.28, "beta": 101.89, "gamma": 97.48}, "sites": [["K", "2i", 0.299, 0.6109, 0.1748], ["Pu", "1a", 0, 0, 0], ["Pu", "2i", 0.3958, 0.8329, 0.7657], ["Te", "2i", 0.1616, 0.3222, 0.4855], ["O", "2i", 0.0316, 0.2302, 0.9434], ["O", "2i", 0.0357, 0.812, 0.7287], ["O", "2i", 0.1847, 0.5888, 0.4801], ["O", "2i", 0.3143, 0.997, 0.0262], ["O", "2i", 0.3674, 0.2678, 0.3738], ["O", "2i", 0.3934, 0.0425, 0.6826], ["O", "2i", 0.394, 0.6161, 0.8436]]}}, "values": {"formation_energy_eV_per_atom": -2.237, "energy_above_hull_meV_per_atom": 75, "band_gap_eV": 1.5, "gap_is_direct": false, "least_direct_gap_eV": 1.51, "density_g_per_cm3": 6.04, "volume_Å3_per_atom": 16.89, "magnetic_order": "ferromagnetic", "kind_of_order_is_decided_in_this_method": false, "net_moment_μB_per_formula_unit": 6.0, "band_gap_with_spin_orbit_eV": 1.39, "dimensions_of_bonding": 3, "is_polar": false, "nearest_neighbours_Å": {"Pu–O": 1.77, "Te–O": 1.86, "K–O": 2.75}, "neighbours": {"K": "9 O at 2.75 to 3.39 Å [2 more O at 3.94 to 4.05 Å]", "Pu1": "6 O (2 at 1.79, 2 at 2.19 and 2 at 2.36 Å, the nearest two 180° apart)", "Pu2": "7 O (2 at 1.77 to 1.78 and 5 at 2.26 to 2.45 Å, the nearest two 178° apart) [distorted PuO₇ pentagonal bipyramid]", "Te": "3 O (1 at 1.86 and 2 at 1.88 Å) [TeO₃ trigonal pyramid]", "O1 and O7": "1 Pu at 1.78 to 1.79 Å and 2 K at 2.79 to 2.95 Å", "O2": "1 Te at 1.88 Å, 2 Pu at 2.36 and 2.44 Å and 1 K at 3.39 Å", "O3 and O5": "1 Te at 1.86 to 1.88 Å, 1 Pu at 2.29 to 2.45 Å and 1 K at 2.80 to 3.09 Å", "O4": "3 Pu (1 at 2.19, 1 at 2.26 and 1 at 2.34 Å) and 1 K at 3.05 Å", "O6": "1 Pu at 1.77 Å and 1 K at 2.75 Å"}, "shortest_distances_of_other_pairs_Å": {"K–Te": 3.61, "Pu–Pu": 3.76, "K–Pu": 3.9}, "lowest_mixture_of_other_formulas": [{"formula": "K2Te2O7", "space_group": "Imma", "share_of_atoms": 0.524, "formation_energy_eV_per_atom": -1.457, "structure_is_by_analogy": true}, {"formula": "PuO2", "space_group": "Fm-3m", "share_of_atoms": 0.429, "formation_energy_eV_per_atom": -3.613, "structure_is_from": "the Materials Project"}, {"formula": "O2", "share_of_atoms": 0.048}], "energy_above_that_mixture_meV_per_atom": 75}, "notes_on_the_results": {"notes": ["Another state ties with parallel spins, which are shown by convention.", "Through its 6 O, Pu1 shares edges with 2 Pu, and corners with 2 Pu (Pu–O–Pu 133°) and 2 Te. Through its 7 O, Pu2 shares edges with 2 Pu, and corners with 1 Pu and 3 Te. Through its 3 O, Te shares corners with 4 Pu. That count leaves out K.", "The magnetic order is undecided, since the lowest states are too close to rank with confidence.", "Occupations of the f shells' natural orbitals, out of 1 for each spin, with U = 1 eV on Pu: Pu1, majority 0.99, 0.98, 0.66, 0.36, 0.32, 0.14, 0.13 and minority 0.57, 0.26, 0.23, 0.13, 0.08, 0.06, 0.01; Pu2, majority 0.99, 0.98, 0.67, 0.34, 0.33, 0.12, 0.11 and minority 0.58, 0.24 × 2, 0.12, 0.08, 0.05, 0.02. These 5f orbitals are found without spin–orbit coupling, which would mix them, so the real states are combinations of them.", "The electrons with a U may settle in several states, and this is the lowest that a search found in this cell.", "The band gap is indirect, from Γ to the zone-boundary point k = (0, 0.5, 0). Both edges of the gap belong to the majority spin. The least direct gap within one spin lies at Γ. Here k is in the reciprocal axes of the conventional cell."]}, "run_times": {"relaxation_and_ground_state": ["The learned potential PET-OMat, first guess at the structure, which DFT may not use (21 atoms): 9 s on 4 vCPUs (AMD EPYC).", "r²SCAN+U single point, 28 runs (spin-polarised): from 22 s (21 atoms, 24 k-points, light settings) to 8.6 min (84 atoms, 9 k-points, light settings) on 16 vCPUs, summing to 43 min.", "r²SCAN+U single point, 6 runs (21 atoms, 18 k-points, light settings): from 33 s to 2.6 min (spin-polarised) on 4 vCPUs (Intel Xeon), summing to 11 min.", "r²SCAN+U search for the lowest filling of the orbitals, 2 runs (21 atoms, 8 k-points, spin-polarised, light settings): 71 s to 1.7 min each on 4 vCPUs (Intel Xeon).", "r²SCAN+U relaxation, 2 runs (21 atoms, 36 k-points, spin-polarised): 71 s (2 steps) and 6.5 min (16 steps) on 16 vCPUs (AMD EPYC).", "r²SCAN+U single point with band energies, 3 runs (21 atoms, spin-polarised): from 35 s (18 k-points, bands at 20 k-points) to 2.2 min (144 k-points, bands at 128 k-points) on 16 vCPUs (AMD EPYC), summing to 4.5 min.", "r²SCAN+U+SOC single point with band energies, 2 runs (21 atoms, 18 k-points): 2.5 min (bands at 20 k-points) and 22 min (with a search for the band edges over many further k-points) on 16 vCPUs (AMD EPYC).", "Together these used 22 vCPU-hours."]}}